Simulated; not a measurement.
{"formula": "Fr2Pt3O8", "space_group": "C2/m", "property": "band gap", "method": {"name": "HSE06, without phonons or spin–orbit coupling", "program": "dft", "known_error": "In our tests HSE06 left no gap in two magnets that are measured to have one of about 1 eV or more."}, "notes": ["The calculation keeps the crystal's symmetry, so it could miss a gap that needs orbitals or charges to order, or atoms to pair.", "Spin–orbit coupling, which is left out, can open a gap in a partly filled 4d or 5d shell.", "The remaining notes are on the crystal's structure and ground state.", "Nearly all the compounds of Fr from which the hull is built are copies of like elements' compounds, so a missing competing phase is likelier than usual.", "The ground state's band edges weren't searched for again with spin–orbit coupling, so its gap with that may be too wide. The ground state's two gaps alone don't show whether spin–orbit coupling has inverted the bands.", "Without a U, r²SCAN can turn an insulating oxide or halide with moments into a metal.", "r²SCAN can give a metal moments that are too large, or that the real one lacks, and can choose the wrong order."], "caution": "The crystal's structure or ground state is in some doubt; see the notes after the results.", "structure": {"cell": {"a": 14.568, "b": 6.253, "c": 5.327, "beta": 107.85}, "sites": [["Fr", "4i", 0.2729, 0, 0.8053], ["Pt", "2a", 0, 0, 0], ["Pt", "4h", 0, 0.2553, 0.5], ["O", "4i", 0.072, 0, 0.3952], ["O", "4i", 0.423, 0, 0.552], ["O", "8j", 0.0731, 0.2221, 0.8778]], "relaxed_in": "r²SCAN", "starting_structure": "a guess, made by putting other elements into another crystal's structure, with its cell estimated from like compounds, by learned potentials and a fit to DFT's volumes"}, "values": {"band_gap_eV": 0.0, "sizes_of_the_largest_moments_within_atomic_spheres_μB": {"Pt": 0.25, "O": 0.22}}, "ground_state": {"method": "r²SCAN", "program": "dft", "energy_above_hull_meV_per_atom": 8, "band_gap_eV": 0.0, "band_gap_with_spin_orbit_eV": 0.05, "magnetic_order": "antiferromagnetic", "kind_of_order_is_decided_in_this_method": false}, "notes_on_the_results": {"notes": ["The valence and conduction bands overlap, by at least 0.10 eV.", "The remaining notes are on the crystal's structure and ground state.", "The magnetic order is undecided, since the lowest states are too close to rank with confidence."]}, "run_times": {"this_property": ["HSE06 single point with band energies (26 atoms, 8 k-points, bands at 4 k-points, spin-polarised): 43 s on 32 vCPUs (Intel Xeon).", "PBEsol+U single point (26 atoms, 9 k-points, spin-polarised): 31 s on 4 vCPUs (Intel Xeon).", "HSE06 single point (26 atoms, 8 k-points, spin-polarised): 25 s on 32 vCPUs (Intel Xeon).", "Together these used 38 vCPU-minutes."]}}